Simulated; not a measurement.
{"formula": "TiV3O8", "space_group": "Cc", "property": "effective masses", "method": {"name": "r²SCAN+U without spin–orbit coupling or phonons, as the bare bands' conductivity masses, averaged over each edge's carriers at 300 K", "program": "The DFT code and BoltzTraP2 26.3.1", "known_error": "We have no test on magnets, whose masses depend strongly on the functional and the U."}, "notes": ["A carrier's mass is the harmonic mean over directions.", "The distance to the next band is the least at one k-point, among the states within 0.1 eV of the edge.", "A density-of-states mass is that of one band with both spins which would hold as many carriers.", "The moments are held in their order, which a real crystal may have lost at 300 K. Another order, even of nearly the same energy, can halve or double a heavy mass.", "Values are capped at 50 mₑ. A heavier mass is only rough, and the interpolation's noise can make it far too light.", "These masses can depend strongly on the U, and with the same U two codes differed by a quarter in one of our tests. Real carriers in such a crystal may hop as small polarons, which are left out.", "Coordinates of k are in the reciprocal axes of the conventional cell.", "The remaining notes are on the crystal's structure and ground state.", "r²SCAN+U can choose the wrong magnetic order, or give one to a crystal that really has none.", "A U can give moments to a compound with one d electron that really has none, as it does the metal SrVO₃, and VO₂, whose ions really pair."], "caution": "Some of these results are doubtful; see the notes after them.", "structure": {"cell": {"a": 14.854, "b": 3.713, "c": 12.198, "beta": 124.21}, "sites": [["Ti", "4a", 0, 0.2423, 0], ["V", "4a", 0.0187, 0.3023, 0.3102], ["V", "4a", 0.2085, 0.2002, 0.2955], ["V", "4a", 0.2268, 0.2585, 0.6087], ["O", "4a", 0.0098, 0.2451, 0.8318], ["O", "4a", 0.0329, 0.2577, 0.486], ["O", "4a", 0.0462, 0.2439, 0.1798], ["O", "4a", 0.1757, 0.2505, 0.4225], ["O", "4a", 0.1894, 0.2417, 0.1141], ["O", "4a", 0.2104, 0.2595, 0.7624], ["O", "4a", 0.3602, 0.2538, 0.6851], ["O", "4a", 0.36, 0.2524, 0.4169]], "relaxed_in": "r²SCAN+U (U = 1.4 eV on Ti and 1 eV on V)", "starting_structure": "a calculated one from the Alexandria database"}, "values": {"electron_mass_mₑ": 3.0, "electron_masses_by_direction_mₑ": {"at 7° from the normal to the bc plane": 2.0, "along b": 2.4, "at 7° from c": 12}, "electron_density_of_states_mass_mₑ": 2.2, "effective_density_of_conduction_states_at_300_K_per_cm3": 8.2e+19, "conduction_bottom_at": "zone-boundary point k = (1, 0, 0)", "distance_to_the_next_conduction_band_of_its_spin_eV": 0.0, "distance_to_the_conduction_bottom_of_the_other_spin_eV": 0.86, "hole_mass_mₑ": 2.9, "hole_masses_by_direction_mₑ": {"along c": 1.7, "along b": 2.2, "normal to the bc plane": "over 50"}, "hole_density_of_states_mass_mₑ": 3.4, "effective_density_of_valence_states_at_300_K_per_cm3": 1.6e+20, "valence_top_at": "zone-boundary point k = (0.5, 0.5, 0)", "distance_to_the_next_valence_band_of_its_spin_eV": 0.06, "distance_to_the_valence_top_of_the_other_spin_eV": 2.19}, "ground_state": {"method": "r²SCAN+U", "program": "dft", "energy_above_hull_meV_per_atom": 22, "magnetic_order": "ferromagnetic", "kind_of_order_is_decided_in_this_method": false}, "notes_on_the_results": {"notes": ["Holes, whose edge lies at the zone-boundary point k = (0.5, 0.5, 0): 1.71 mₑ along c, 2.19 along b and 800 normal to the bc plane, with a harmonic mean of 2.88. Their density-of-states mass, that of one band with both spins which would hold as many carriers as all their valleys do, is 3.38 mₑ. At the edge's own wavevector, the next band of its spin lies 0.20 eV lower. Among the states within 0.1 eV of the edge, that vertical distance falls to about 0.06 eV. The other spin's edge lies about 2.19 eV lower.", "HSE06 puts the valence top near k = (0.03, 0.5, 0), so the holes' masses may differ from these.", "The gap of these bands, 0.35 eV, is well under HSE06's, 1.86, but HSE06 can overstate the gaps of such compounds, so either may be the nearer.", "The real crystal may be a metal, without these band edges.", "The remaining notes are on the crystal's structure and ground state.", "The magnetic order is undecided, since the lowest states are too close to rank with confidence.", "The gap depends on the order: in r²SCAN+U and on the same k-points, another state, with opposed spins and no net moment, has a gap that is 0.25 eV wider."]}, "run_times": {"this_property": ["r²SCAN+U single point with band energies, 6 runs (24 atoms, 192 k-points, spin-polarised): from 41 s (bands at 1 k-point) to 3.7 min (bands at 320 k-points) on 16 vCPUs (AMD EPYC), summing to 12 min.", "BoltzTraP2, band interpolation and Boltzmann transport (24 atoms, 7 bands, 457 irreducible k-points): 9 s on 4 vCPUs (AMD EPYC).", "Together these used 3.1 vCPU-hours."]}}